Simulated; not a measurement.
{"formula": "Ba4FeRuO8", "space_group": "Cmmm", "property": "electric field gradients and quadrupole couplings", "method": {"name": "r²SCAN+U (U = 2.5 eV on Fe)", "program": "dft", "known_error": "In our tests on 74 crystals, none a known magnet or with a U, 83 quadrupole couplings lay typically 10% from the measured ones, but small ones can be far off, and in four salts with nearly degenerate d orbitals Fe's Mössbauer splittings were mostly 1.6 to 3 times too large."}, "notes": ["The gradients are for atoms at rest. Vzz is the tensor's principal value of largest size. A coupling is the size of eQVzz/h, for the isotope's tabulated quadrupole moment Q (Stone, IAEA, INDC(NDS)-0833, 2021). A site's number counts its element's sites in the structure's order.", "The remaining notes are on the crystal's structure and ground state.", "r²SCAN+U can choose the wrong magnetic order, or give one to a crystal that really has none."], "caution": "Some of these results are doubtful; see the notes after them.", "structure": {"cell": {"a": 5.717, "b": 13.232, "c": 5.722}, "sites": [["Ba", "4i", 0, 0.3552, 0], ["Ba", "4j", 0, 0.1434, 0.5], ["Fe", "2a", 0, 0, 0], ["Ru", "2c", 0.5, 0, 0.5], ["O", "4i", 0, 0.1508, 0], ["O", "4j", 0, 0.3494, 0.5], ["O", "8o", 0.2566, 0, 0.258]], "relaxed_in": "r²SCAN+U (U = 2.5 eV on Fe)", "starting_structure": "a guess, made by putting other elements into another crystal's structure, and relaxing or resizing it with learned potentials"}, "values": {"sites": {"Ba1": {"Vzz_1e21_V_per_m2": 3.41, "asymmetry": 0.61, "isotope": "137Ba", "quadrupole_coupling_size_MHz": 19.4, "highest_NQR_line_MHz": 10.3}, "Ba2": {"Vzz_1e21_V_per_m2": 1.99, "asymmetry": 0.81, "isotope": "137Ba", "quadrupole_coupling_size_MHz": 11.4, "highest_NQR_line_MHz": 6.27}, "Fe": {"Vzz_1e21_V_per_m2": -9.86, "asymmetry": 0.01}, "Ru": {"Vzz_1e21_V_per_m2": -1.67, "asymmetry": 0.21, "isotope": "101Ru", "quadrupole_coupling_size_MHz": 18.6, "highest_NQR_line_MHz": 5.54}, "O1": {"Vzz_1e21_V_per_m2": 2.52, "asymmetry": 0.06, "Vzz_axis": "along b (towards a neighbouring Fe)", "isotope": "17O", "quadrupole_coupling_size_MHz": 1.56, "highest_NQR_line_MHz": 0.468}, "O2": {"Vzz_1e21_V_per_m2": 6.25, "asymmetry": 0.02, "Vzz_axis": "along b (towards a neighbouring Ru)", "isotope": "17O", "quadrupole_coupling_size_MHz": 3.87, "highest_NQR_line_MHz": 1.16}, "O3": {"Vzz_1e21_V_per_m2": 8.54, "asymmetry": 0.1, "Vzz_axis": "along its bonds to Fe and Ru", "isotope": "17O", "quadrupole_coupling_size_MHz": 5.28, "highest_NQR_line_MHz": 1.58}}}, "ground_state": {"method": "r²SCAN+U", "program": "dft", "energy_above_hull_meV_per_atom": 0, "magnetic_order": "antiferromagnetic"}, "notes_on_the_results": {"notes": ["By Löwdin's projections, O1's p orbital along the axis of Vzz holds 1.65 electrons, and the two across it 1.70 each on average; O2's p orbital along the axis of Vzz holds 1.54 electrons, and the two across it 1.70 each on average; O3's p orbital along the axis of Vzz holds 1.54 electrons, and the two across it 1.71 each on average. These counts move charge from anions to cations, so they compare only between sites with like neighbours, and to about 0.03 electron. In our tests an imbalance of under 0.2 electron followed the gradient poorly.", "The gradients are those of the magnetic state, whose order, uneven filling of the orbitals or slight distortion can give a site a gradient or an asymmetry that the structure's symmetry forbids. Where it makes a site's atoms differ, the largest is given. Vzz runs from +7.93 to +8.54 at O3. An NQR line leaves out the hyperfine field of that order, which would split it.", "Where the asymmetry is near 1, Vzz's sign and axis say little.", "The remaining notes are on the crystal's structure and ground state.", "In its magnetic order, a distortion shifts atoms by up to 0.03 Å, which is averaged out in the structure that is given.", "The crystal has moments on Ru, which has no U, and in our tests on such compounds the gap in r²SCAN+U was typically a third of HSE06's.", "The ground state leaves out spin–orbit coupling, which is strong on Ru, and can change or remove the moments, and with them the order and any gap."]}, "run_times": {"this_property": ["r²SCAN+U single point with electric field gradients (28 atoms, 120 k-points, spin-polarised): 2.5 min on 16 vCPUs (AMD EPYC).", "r²SCAN+U single point (28 atoms, 120 k-points, spin-polarised): 2.4 min on 16 vCPUs (AMD EPYC).", "Together these used 78 vCPU-minutes."]}}